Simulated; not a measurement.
{"formula": "BaSrGa2Si2", "space_group": "P6_3/mmc", "property": "electric field gradients and quadrupole couplings", "method": {"name": "r²SCAN", "program": "dft", "known_error": "In our tests on 74 crystals, 83 quadrupole couplings of various elements lay typically 10% from the measured ones, and within 25% four times in five, though small ones can be far off."}, "notes": ["The gradients are for atoms at rest. Vzz is the tensor's principal value of largest size. A coupling is the size of eQVzz/h, for the isotope's tabulated quadrupole moment Q (Stone, IAEA, INDC(NDS)-0833, 2021)."], "caution": "Some of these results are doubtful; see the notes after them.", "values": {"sites": {"Ba": {"Vzz_1e21_V_per_m2": -2.73, "asymmetry": 0.0, "isotope": "137Ba", "quadrupole_coupling_size_MHz": 15.6, "highest_NQR_line_MHz": 7.79}, "Sr": {"Vzz_1e21_V_per_m2": 1.41, "asymmetry": 0.0, "isotope": "87Sr", "quadrupole_coupling_size_MHz": 10.4, "highest_NQR_line_MHz": 1.74}, "Ga": {"Vzz_1e21_V_per_m2": 1.15, "asymmetry": 0.0, "Vzz_axis": "along c", "isotope": "69Ga", "quadrupole_coupling_size_MHz": 4.73, "highest_NQR_line_MHz": 2.37}, "Si": {"Vzz_1e21_V_per_m2": -1.59, "asymmetry": 0.0}}}, "structure": {"cell": {"a": 4.202, "c": 19.836}, "sites": [["Ba", "2a", 0, 0, 0], ["Sr", "2b", 0, 0, 0.25], ["Ga", "4f", "1/3", "2/3", 0.1325], ["Si", "4f", "1/3", "2/3", 0.6287]], "relaxed_in": "r²SCAN", "starting_structure": "a calculated one from the Open Quantum Materials Database"}, "ground_state": {"method": "r²SCAN", "program": "dft", "energy_above_hull_meV_per_atom": 1, "magnetic_order": "none"}, "notes_on_the_results": {"notes": ["At Ga, a coarser mesh of k-points changes the gradient by 12%.", "By Löwdin's projections, Ga's p orbital along the axis of Vzz holds 0.87 electrons, and the two across it 0.73 each on average. These counts move charge from anions to cations, so they compare only between sites with like neighbours, and to about 0.03 electron. In our tests an imbalance of under 0.2 electron followed the gradient poorly.", "At Ba, Sr and Si, a coarser mesh of k-points may change the gradient by up to a quarter, or by 0.04 × 10²¹ V/m² where it is small."]}, "run_times": {"this_property": ["r²SCAN single point with electric field gradients (12 atoms, 900 k-points): 10 s on 16 vCPUs (AMD EPYC).", "r²SCAN single point with electric field gradients (12 atoms, 432 k-points): 17 s on 4 vCPUs (AMD EPYC).", "r²SCAN single point (12 atoms, 432 k-points): 27 s on 4 vCPUs (AMD EPYC).", "Together these used 5.6 vCPU-minutes."]}}